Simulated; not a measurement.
{"formula": "SrTmSi4N7", "space_group": "P6_3mc", "property": "relaxed structure and formation energy", "method": {"name": "r²SCAN", "program": "our DFT code", "known_error": "On compounds of trivalent lanthanides with 4f in the core in our tests, it missed measured volumes by 1.5% and five formation enthalpies by 0.1 eV per atom on average. Its competing phases and elements may have used any of our builds. Put on one zero, their energies agreed within 0.13 meV per atom in nine of ten, but about one magnetic run in fifty ended in another state."}, "notes": ["A learned potential took the relaxation's first steps, and DFT finished it. No distortion of lower symmetry was looked for, except any that an order of spins or orbitals brings, so the crystal may be unstable against one.", "The hull is built from a list of measured and predicted phases of these elements, in the same method. Most of those were relaxed by a learned potential and then loosely by DFT, which in a few left the potential's cell as it was.", "A label such as Si1 counts that element's sites, in the structure's order.", "Our list of phases has no other structure of this formula, so none was compared.", "Tm is calculated as trivalent, with its 4f electrons held in the core, so their moment and levels are left out. Its PAW file is pslibrary's, regenerated with an added f projector that was set by agreement with VASP.", "Holding 4f in the core leaves false steps in formation energy from one lanthanide to the next. The energy above the hull mostly cancels these steps. A frozen 4f shell overstates the lanthanides' contraction. In our r²SCAN tests against measured cells, insulators' volumes were typically 2% too large with Pr or Nd and 1 to 2% too small with Dy to Tm, against 0.5% too large with Y, La or Lu. Tm's empty 4f level may really lie below the conduction band, and narrow the gap.", "The gap in r²SCAN is usually too narrow, unless a real 4f level lies inside it."], "structure": {"cell": {"a": 5.984, "c": 9.752}, "sites": [["Sr", "2b", "1/3", "2/3", 0], ["Tm", "2b", "1/3", "2/3", 0.3707], ["Si", "2a", 0, 0, 0.4467], ["Si", "6c", 0.1738, 0.8262, 0.6804], ["N", "2a", 0, 0, 0.2556], ["N", "6c", 0.154, 0.846, 0.5064], ["N", "6c", 0.4893, 0.5107, 0.7337]], "relaxed_in": "r²SCAN", "before_relaxation": {"source": "a guess, made by putting other elements into another crystal's structure, and relaxing or resizing it with learned potentials", "space_group": "P6_3mc", "cell": {"a": 5.999, "c": 9.79}, "sites": [["Sr", "2b", "1/3", "2/3", 0], ["Tm", "2b", "1/3", "2/3", 0.3685], ["Si", "2a", 0, 0, 0.4453], ["Si", "6c", 0.1738, 0.8262, 0.6784], ["N", "2a", 0, 0, 0.2541], ["N", "6c", 0.1543, 0.8457, 0.5044], ["N", "6c", 0.4896, 0.5104, 0.7319]]}}, "values": {"formation_energy_eV_per_atom": -1.508, "energy_above_hull_meV_per_atom": 0, "band_gap_eV": 3.57, "gap_is_direct": false, "least_direct_gap_eV": 3.71, "density_g_per_cm3": 5.13, "volume_Å3_per_atom": 11.63, "magnetic_order_without_4f_moments": "none", "dimensions_of_bonding": 3, "is_polar": true, "nearest_neighbours_Å": {"Si–N": 1.7, "Tm–N": 2.27, "Sr–N": 2.93}, "neighbours": {"Sr": "12 N (3 at 2.93, 6 at 3.00 and 3 at 3.06 Å) [SrN₁₂ anticuboctahedron]", "Tm": "6 N (3 at 2.27 and 3 at 2.28 Å) [TmN₆ octahedron]", "Si1": "4 N (3 at 1.70 and 1 at 1.86 Å) [SiN₄ tetrahedron]", "Si2": "4 N (1 at 1.71, 2 at 1.72 and 1 at 1.94 Å) [SiN₄ tetrahedron, uneven bonds]", "N1": "4 Si (1 at 1.86 and 3 at 1.94 Å)", "N2 and N3": "2 Si at 1.70 to 1.72 Å (113 to 117° apart), 1 Tm at 2.27 to 2.28 Å and 2 Sr at 2.93 to 3.06 Å"}, "shortest_distances_of_other_pairs_Å": {"Si–Si": 2.86, "Tm–Si": 3.44, "Sr–Si": 3.47, "Sr–Tm": 3.62}, "lowest_mixture_of_other_formulas": [{"formula": "Sr2Si5N8", "space_group": "Pmn2_1", "share_of_atoms": 0.577, "formation_energy_eV_per_atom": -1.392, "structure_is_from": "the Materials Project"}, {"formula": "Tm3Si6N11", "space_group": "P4bm", "share_of_atoms": 0.385, "formation_energy_eV_per_atom": -1.545, "structure_is_by_analogy": true}, {"formula": "TmN", "space_group": "Fm-3m", "share_of_atoms": 0.038, "formation_energy_eV_per_atom": -2.136, "structure_is_from": "the Materials Project"}], "energy_above_that_mixture_meV_per_atom": -29}, "notes_on_the_results": {"notes": ["Through its 12 N, Sr shares faces with 4 Tm, edges with 12 Si, and corners with 12 Sr. Through its 6 N, Tm shares faces with 4 Sr, and corners with 12 Si. Through its 4 N, each Si shares edges with 3 Sr, and corners with 3 Tm and 6 Si (Si–N–Si 107 to 117°).", "The formation energy is relative to fcc Sr (ferromagnetic in r²SCAN, unlike the real metal; the moments lower that metal by about 8 meV per Sr atom), hcp Tm (taken without spin, though weak 5d moments would lower that metal by about 25 meV per atom in r²SCAN with 4f frozen), diamond Si and N₂ molecules.", "The relaxed crystal is itself among the listed phases, one built by analogy with a form of SrYSi₄N₇.", "No moments survive from a start with parallel spins.", "The band gap is indirect, from M to Γ. The least direct gap lies at Γ."]}, "run_times": {"relaxation_and_ground_state": ["The learned potential PET-OMat, first guess at the structure, which DFT may not use (26 atoms): 8 s on 4 vCPUs (AMD EPYC).", "Our DFT code, r²SCAN single point, 2 runs (26 atoms): 41 s (48 k-points, spin-polarised) and 41 s (196 k-points) on 4 vCPUs (Intel Xeon).", "Our DFT code, r²SCAN relaxation (26 atoms, 48 k-points, 6 steps): 13 s on 16 vCPUs (Intel Xeon).", "Our DFT code, r²SCAN single point with band energies (26 atoms, 48 k-points, bands at 49 k-points): 21 s on 16 vCPUs (Intel Xeon).", "Our DFT code, r²SCAN single point with band energies (26 atoms, 48 k-points, bands at 18 k-points): 42 s on 4 vCPUs (Intel Xeon).", "Together these used 18 vCPU-minutes."]}}